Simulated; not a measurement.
{"formula": "Mo5Si3", "space_group": "I4/mcm", "property": "relaxed structure and ground state", "method": {"name": "r²SCANh", "program": "dft", "in_general": "The crystal is relaxed with density functional theory in a plane-wave PAW code, using r²SCANh, a hybrid of r²SCAN with a tenth of exact exchange, with spin. DFT starts from a learned potential's guess (PET-MAD or PET-OMat) where that lies near the starting structure, and from the starting structure too where the guess goes far. A few collinear magnetic orders are tried wherever a moment survives, and the relaxation keeps the starting symmetry unless such an order lowers it. All this is at 0 K, for perfectly ordered crystals, without zero-point energy, spin–orbit coupling, a Hubbard U or long-range dispersion forces. Here r²SCAN relaxes each crystal first and searches its magnetic orders. r²SCANh then relaxes it again on a coarser k-mesh, and its energy is corrected to the usual mesh by the change that r²SCAN shows between the two. That leaves an error of about 2 meV per atom in an insulator, and up to 20 in a metal. Where both functionals give a crystal no moments and a gap of over 0.15 eV, and r²SCAN shows that the coarser mesh displaces its structure, that is corrected in the same way."}, "notes": ["r²SCANh began from r²SCAN's result, and ran on a coarser k-mesh. Its energy is corrected to the usual mesh by the change that r²SCAN shows between the two, which in a metal leaves it uncertain by 5 to 20 meV per atom."], "structure": {"cell": {"a": 9.623, "c": 4.868}, "sites": [["Mo", "4b", 0, 0.5, 0.25], ["Mo", "16k", 0.0774, 0.2243, 0], ["Si", "4a", 0, 0, 0.25], ["Si", "8h", 0.1672, 0.6672, 0]], "relaxed_in": "r²SCANh", "starting_structure": "a measured one from the Crystallography Open Database", "before_relaxation": {"space_group": "I4/mcm", "cell": {"a": 9.62, "c": 4.9}, "sites": [["Mo", "4b", 0, 0.5, 0.25], ["Mo", "16k", 0.074, 0.223, 0], ["Si", "4a", 0, 0, 0.25], ["Si", "8h", 0.17, 0.67, 0]]}}, "values": {"volume_Å3_per_atom": 14.09, "density_g_per_cm3": 8.31, "formation_energy_eV_per_atom": -0.41, "band_gap_eV": 0.0, "magnetic_order": "none"}, "measured": ["Measured at an unlisted temperature: a = 9.620 Å and c = 4.900 Å (Acta Chemica Scandinavica 9, 1107, 1955; COD 1537674). The relaxed volume is 0.6% smaller. In the measured cell, the relaxed fractional coordinates put every atom within 0.04 Å of its measured place."], "notes_on_the_results": {"notes": ["Relaxed Mo₅Si₃: space group I4/mcm, 16 atoms in the primitive cell, 14.09 Å³ per atom, 8.31 g/cm³", "Neighbours: Mo1 has 10 Mo (2 at 2.43 and 8 at 3.01 Å) and 4 Si at 2.58 Å. Mo2 has 6 Si at 2.52 to 2.79 Å and 9 Mo at 2.70 to 3.23 Å. Si1 has 2 Si at 2.43 Å and 8 Mo at 2.59 Å. Si2 has 10 Mo (2 at 2.52, 4 at 2.58 and 4 at 2.79 Å).", "Formation energy: −0.410 eV per atom, from bcc Mo (space group Im-3m) and Si (space group Fd-3m).", "Magnetism: no moments. No lower state with moments came from a search in r²SCAN, or from a start with high spins in r²SCANh.", "r²SCAN had relaxed the crystal to 14.22 Å³ per atom.", "Band gap (r²SCANh): none, so it is a metal."]}, "run_times": {"this_calculation": ["The learned potential PET-MAD, first guess at the structure, which DFT may not use (16 atoms): 11 s on 4 vCPUs (AMD EPYC).", "r²SCAN single point, 10 runs: from 7 s (16 atoms, 160 k-points, light settings) to 32 s (32 atoms, 80 k-points, spin-polarised, light settings) on 4 vCPUs, summing to 2.9 min.", "r²SCAN single point, 3 runs (spin-polarised, light settings): from 5 s (16 atoms, 160 k-points) to 11 s (32 atoms, 80 k-points) on 16 vCPUs (AMD EPYC), summing to 24 s.", "r²SCAN relaxation, 2 runs (16 atoms): 15 s (160 k-points, 5 steps) and 19 s (375 k-points, 4 steps) on 4 vCPUs (AMD EPYC 9R45).", "r²SCANh single point, 3 runs (16 atoms, 81 k-points): from 76 s to 2.7 min (spin-polarised) on 16 vCPUs, summing to 6.6 min.", "r²SCANh relaxation (16 atoms, 81 k-points, 6 steps): 5.0 min on 16 vCPUs (AMD EPYC).", "Together these used 3.4 vCPU-hours."]}}